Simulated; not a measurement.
{"formula": "NaY(CO3)F2", "space_group": "Pnma", "property": "electric field gradients and quadrupole couplings", "method": {"name": "r²SCAN", "program": "dft", "known_error": "In our tests on 74 crystals, 83 quadrupole couplings of various elements lay typically 10% from the measured ones, and within 25% four times in five, though small ones can be far off."}, "notes": ["The gradients are for atoms at rest. Vzz is the tensor's principal value of largest size. A coupling is the size of eQVzz/h, for the isotope's tabulated quadrupole moment Q (Stone, IAEA, INDC(NDS)-0833, 2021). A site's number counts its element's sites in the structure's order.", "The remaining notes are on the crystal's structure and ground state.", "The gap in r²SCAN is typically 20 to 30% too narrow, by our tests."], "caution": "Some of these results are doubtful; see the notes after them.", "values": {"sites": {"Na": {"Vzz_1e21_V_per_m2": -0.97, "asymmetry": 0.93, "Vzz_axis": "at 41° to its shortest bond (to F)", "isotope": "23Na", "quadrupole_coupling_size_MHz": 2.43, "highest_NQR_line_MHz": 1.38}, "Y": {"Vzz_1e21_V_per_m2": 2.81, "asymmetry": 0.01}, "C": {"Vzz_1e21_V_per_m2": 2.87, "asymmetry": 0.15}, "O1": {"Vzz_1e21_V_per_m2": 12.3, "asymmetry": 0.96, "isotope": "17O", "quadrupole_coupling_size_MHz": 7.63, "highest_NQR_line_MHz": 2.03}, "O2": {"Vzz_1e21_V_per_m2": 11.3, "asymmetry": 0.76, "isotope": "17O", "quadrupole_coupling_size_MHz": 7.0, "highest_NQR_line_MHz": 1.93}, "O3": {"Vzz_1e21_V_per_m2": 11.7, "asymmetry": 0.51, "isotope": "17O", "quadrupole_coupling_size_MHz": 7.25, "highest_NQR_line_MHz": 2.08}, "F": {"Vzz_1e21_V_per_m2": 2.0, "asymmetry": 0.75}}}, "structure": {"cell": {"a": 6.309, "b": 6.955, "c": 9.157}, "sites": [["Na", "4c", 0.1699, 0.25, 0.2178], ["Y", "4c", 0.0113, 0.25, 0.5773], ["C", "4c", 0.4579, 0.25, 0.5585], ["O", "4c", 0.1571, 0.25, 0.9567], ["O", "4c", 0.3346, 0.25, 0.447], ["O", "4c", 0.3672, 0.25, 0.6858], ["F", "8d", 0.0437, 0.5605, 0.6307]], "relaxed_in": "r²SCAN", "starting_structure": "a measured one from the Crystallography Open Database"}, "ground_state": {"method": "r²SCAN", "program": "dft", "energy_above_hull_meV_per_atom": 0, "magnetic_order": "none"}, "notes_on_the_results": {"notes": ["Where the asymmetry is near 1, Vzz's sign and axis say little."]}, "run_times": {"this_property": ["r²SCAN single point with electric field gradients (32 atoms, 96 k-points): 9 s on 16 vCPUs (AMD EPYC)."]}}